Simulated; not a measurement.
{"material": "amorphous SiO₂/largely crystalline HfO₂ with an oxide layer of 75% Ti and 25% Pr", "family": "dipole layers between amorphous silica and largely crystalline hafnia", "design": {"dopant": "Ti", "codopant": "Pr", "share": 25}, "added_cations_1e14_per_cm2": {"Pr": 1.81, "Ti": 5.44}, "method": "Learned potentials made this structure. NEP89 quenched the two films, and PET-MAD relaxed them, and then, with every mass set to 25 u, melted the middle of the stack at 5000 K, held it at 3200 K for 4.5 ps, cooled it to 1400 K in 9 ps and then to 100 K, and relaxed it. r²SCAN in our DFT code at 500 eV (PAW, Γ point, dipole correction) then relaxed it for up to 12 steps, towards 0.12 eV/Å. Atoms tagged 0 stayed where the potentials put them, and those tagged 2 moved as one body. The undoped stacks' and crystalline oxides' values were calculated beforehand in our DFT code, with the same PAW files. A threshold shift is the vacuum step of a blank, which is the same stack with a layer of HfO₂, less this stack's. The learned potential is poor for open 4f shells, so it melted La in place of Pr, and only the DFT relaxation tells the two apart. There Pr is trivalent, with its 4f electrons held in the core, so their levels are left out of the gap.", "check_against_measurements": "This method missed its check: for six elements, differences between mean shifts were 0.32 V off, where 0.25 was allowed and predicting no change gives 0.44. That supports a large change's direction, and not its size. The other quantities are unchecked. No measured shift was compared for Pr. Measured with Ti alone, in other stacks: about +0.25 V for 1 nm of its oxide (Maeng et al., Applied Physics Letters 96, 082905, 2010).", "limits": "There is no silicon channel, gate metal or fixed charge, and the layer was put at the interface by hand. The potentials have no explicit long-range electrostatics. PET-MAD's energies favour large dipoles more than r²SCAN's do, so it probably exaggerates differences between layers. The slab's free faces can set its gap. The melt's height is fixed by an assumed volume for each oxide, which the added thickness mostly repeats.", "note": "This is one small glass. Its step scatters from glass to glass by 0.6 to 1.2 V, depending on the layer, so only the mean of many is a prediction. A state's shares are as our DFT code divides it among the atoms, and another division would give other shares.", "caution": "Some of these results are doubtful; see the notes after them.", "zero_of_the_shifts": "The blank only adds HfO₂ to HfO₂, which should shift nothing, yet its vacuum step lies 0.26 ± 0.05 V from that of the stack with no layer, for an unknown cause. So the zero of these shifts is unsure by about that much, and those from the blank were mostly more negative than the measured ones. This layer's mean shift is negative from the blank and positive from the stack with no layer, so the calculation doesn't show which way it moves a threshold.", "threshold_shift_of_all_cells_V": {"mean": -0.144, "standard_error": 0.068, "cells": 127, "mean_from_the_stack_with_no_layer": 0.122}, "r2SCAN": {"vacuum_step_hafnia_less_silica_eV": -1.886, "slab_gap_eV": 3.105, "highest_filled_state_shares": {"O": 0.94, "Si": 0.03, "Hf": 0.0, "Pr": 0.02, "Ti": 0.0}, "lowest_empty_state_shares": {"O": 0.21, "Si": 0.0, "Hf": 0.03, "Pr": 0.01, "Ti": 0.73}, "threshold_shift_V": 0.591, "largest_force_left_eV_per_angstrom": 0.067, "dopants": {"Pr": {"effective_coordination_number": 5.7, "oxygen_bond_angstrom": 2.395, "share_of_its_oxygens_on_Si": 0.36, "share_of_its_oxygens_on_Hf": 0.55}, "Ti": {"effective_coordination_number": 4.21, "oxygen_bond_angstrom": 1.847, "share_of_its_oxygens_on_Si": 0.52, "share_of_its_oxygens_on_Hf": 0.44}}, "Si_O_Si_bridges": 39, "oxygens_on_one_Si": 18, "O_O_bonds": 0}, "structure_from_the_learned_potentials": {"cell_angstrom": [10.5, 10.5, 29.0], "elements": "O O Si O O O O Si O O O Si O O O Si O Si Si O O O O O O O Si O Si Si O O O Si O O Si O Si O Si O O O O Si O O Si O Si O O O O Si O O Si O O Si Si O O Si Si O Si Si O O O O Hf O O O O O O O O O Hf Hf O Hf Hf O O Hf O Hf O O O Hf O Hf Hf O O O O O O Hf Hf O O O Hf Hf O O Hf O Hf O O Hf O O O Hf O O O O Hf Hf O Hf O O O Hf O O O O Hf Hf O O O O Pr O Ti O O O O Ti O O Ti O Ti Pr O Ti O O Ti", "tags": "10001001100001100100101100100110101011111001100111110011100001001111001122121112221222121112211211212121222122111212121122221221111222112111212111111111111111111111111", "positions_angstrom": [[6.405, 8.997, 9.911], [10.329, 9.98, 5.474], [3.38, 1.358, 6.178], [6.757, 5.049, 8.371], [0.886, 9.471, 9.866], [6.169, 8.656, 5.674], [4.841, 9.188, 7.857], [0.888, 9.525, 11.468], [7.066, 9.043, 16.936], [3.032, 5.545, 5.249], [8.821, 7.913, 5.55], [7.364, 7.682, 6.218], [7.902, 3.769, 6.402], [8.137, 7.209, 10.592], [3.409, 1.743, 10.433], [0.332, 0.782, 6.293], [10.494, 8.426, 7.583], [4.311, 2.022, 9.116], [10.331, 9.633, 8.672], [9.469, 2.91, 8.399], [0.581, 10.045, 14.948], [4.723, 3.605, 8.999], [5.854, 4.872, 11.027], [5.533, 0.92, 9.206], [10.488, 4.592, 6.694], [1.016, 7.548, 5.284], [8.829, 2.962, 9.894], [3.54, 8.05, 5.912], [9.413, 3.357, 6.838], [1.937, 7.114, 13.044], [6.118, 2.833, 12.759], [0.295, 0.471, 7.896], [9.414, 4.232, 10.728], [10.304, 8.426, 5.952], [1.172, 8.034, 11.972], [1.853, 0.997, 5.857], [1.903, 9.225, 15.42], [8.738, 8.003, 13.157], [3.48, 0.374, 11.316], [9.183, 1.594, 10.668], [9.071, 0.876, 12.105], [9.912, 2.078, 5.97], [6.963, 6.157, 5.914], [1.345, 5.611, 12.648], [1.116, 4.785, 9.269], [3.625, 4.202, 6.016], [1.872, 6.428, 7.415], [5.19, 8.585, 14.672], [7.743, 8.28, 9.386], [3.927, 9.68, 10.307], [6.134, 4.188, 9.59], [7.571, 0.453, 12.559], [3.558, 1.579, 7.784], [3.666, 2.724, 5.326], [4.541, 0.502, 12.529], [5.186, 9.821, 9.293], [1.792, 8.812, 16.961], [4.324, 0.111, 5.71], [2.386, 6.914, 5.931], [5.187, 4.408, 6.383], [7.48, 7.823, 7.817], [7.832, 7.06, 12.246], [4.714, 9.126, 6.255], [2.556, 3.998, 7.239], [9.999, 10.066, 12.045], [5.281, 4.192, 12.408], [7.809, 5.441, 14.68], [7.221, 3.023, 9.832], [6.7, 4.818, 6.76], [1.29, 4.928, 7.651], [6.248, 7.4, 12.421], [8.849, 9.474, 9.281], [6.393, 5.766, 23.686], [1.143, 8.52, 21.926], [3.09, 1.745, 16.291], [1.134, 5.792, 21.734], [9.866, 9.506, 20.019], [9.693, 1.833, 13.272], [9.286, 5.584, 15.387], [4.647, 8.522, 21.914], [4.645, 0.547, 21.729], [6.393, 0.516, 23.682], [5.945, 0.922, 15.13], [2.89, 5.768, 23.68], [9.895, 9.64, 22.223], [8.141, 1.803, 23.319], [4.687, 8.278, 17.558], [8.142, 7.052, 23.316], [0.934, 8.864, 18.708], [3.451, 2.066, 19.798], [9.83, 4.876, 20.15], [4.643, 1.805, 23.313], [4.641, 3.271, 21.924], [4.766, 0.412, 19.547], [8.176, 3.444, 18.583], [9.892, 8.205, 23.751], [7.081, 6.78, 15.313], [8.287, 1.879, 19.884], [6.39, 8.207, 23.738], [4.722, 3.672, 19.202], [4.642, 7.057, 23.308], [1.688, 1.485, 17.7], [6.39, 2.957, 23.747], [6.005, 2.008, 19.521], [1.138, 3.268, 21.923], [9.89, 5.763, 23.686], [8.149, 8.517, 21.926], [6.032, 6.957, 17.13], [9.888, 4.387, 22.216], [9.889, 2.955, 23.744], [2.966, 4.528, 19.982], [10.211, 2.047, 19.942], [7.965, 5.243, 19.464], [2.889, 4.388, 22.216], [9.865, 2.828, 15.969], [2.896, 8.207, 23.737], [5.161, 9.722, 16.243], [9.896, 0.515, 23.695], [1.591, 1.404, 19.698], [5.832, 5.043, 17.788], [2.89, 2.956, 23.743], [2.896, 9.64, 22.212], [8.148, 0.541, 21.738], [4.644, 5.792, 21.731], [1.672, 2.015, 14.76], [1.141, 1.804, 23.315], [2.897, 0.516, 23.68], [1.184, 3.166, 11.857], [2.534, 10.052, 19.78], [6.372, 9.717, 20.007], [2.249, 3.653, 13.55], [6.393, 4.388, 22.218], [8.139, 3.264, 21.923], [1.14, 7.054, 23.315], [7.525, 7.041, 18.698], [4.208, 3.259, 17.281], [8.14, 5.791, 21.734], [1.208, 5.376, 19.567], [5.426, 5.132, 13.727], [1.569, 7.219, 19.359], [1.138, 0.545, 21.734], [8.202, 0.615, 18.412], [6.399, 9.64, 22.212], [8.14, 9.111, 18.802], [4.493, 0.643, 17.566], [3.722, 3.904, 12.255], [7.991, 5.566, 13.048], [4.554, 6.093, 15.802], [7.631, 2.088, 16.577], [3.888, 3.21, 14.891], [10.348, 1.328, 14.867], [8.806, 0.503, 15.48], [1.543, 4.729, 15.094], [3.528, 7.023, 12.849], [9.704, 8.534, 17.656], [5.04, 4.405, 15.793], [2.058, 0.026, 11.978], [7.015, 4.152, 15.393], [0.117, 4.519, 16.087], [1.783, 7.845, 14.518], [6.042, 1.123, 13.283], [8.961, 8.656, 15.271], [6.318, 4.522, 20.207], [0.664, 4.604, 11.046], [0.643, 4.911, 17.751], [3.194, 10.27, 15.427], [5.098, 7.05, 13.746]]}, "structure_after_r2SCAN": {"cell_angstrom": [10.5, 10.5, 29.0], "elements": "O O Si O O O O Si O O O Si O O O Si O Si Si O O O O O O O Si O Si Si O O O Si O O Si O Si O Si O O O O Si O O Si O Si O O O O Si O O Si O O Si Si O O Si Si O Si Si O O O O Hf O O O O O O O O O Hf Hf O Hf Hf O O Hf O Hf O O O Hf O Hf Hf O O O O O O Hf Hf O O O Hf Hf O O Hf O Hf O O Hf O O O Hf O O O O Hf Hf O Hf O O O Hf O O O O Hf Hf O O O O Pr O Ti O O O O Ti O O Ti O Ti Pr O Ti O O Ti", "tags": "10001001100001100100101100100110101011111001100111110011100001001111001122121112221222121112211211212121222122111212121122221221111222112111212111111111111111111111111", "positions_angstrom": [[6.414, 9.019, 9.904], [10.329, 9.98, 5.474], [3.38, 1.358, 6.178], [6.757, 5.049, 8.371], [0.92, 9.512, 9.833], [6.169, 8.656, 5.674], [4.841, 9.188, 7.857], [0.868, 9.558, 11.429], [6.944, 9.312, 16.728], [3.032, 5.545, 5.249], [8.821, 7.913, 5.55], [7.364, 7.682, 6.218], [7.902, 3.769, 6.402], [8.144, 7.205, 10.539], [3.337, 1.741, 10.388], [0.332, 0.782, 6.293], [10.494, 8.426, 7.583], [4.296, 2.03, 9.112], [10.331, 9.633, 8.672], [9.469, 2.91, 8.399], [0.509, 10.17, 14.704], [4.723, 3.605, 8.999], [5.86, 4.981, 10.966], [5.518, 0.93, 9.228], [10.488, 4.592, 6.694], [1.016, 7.548, 5.284], [8.794, 2.98, 9.863], [3.54, 8.05, 5.912], [9.413, 3.357, 6.838], [1.954, 7.208, 12.922], [6.178, 2.98, 12.696], [0.295, 0.471, 7.896], [9.356, 4.251, 10.711], [10.304, 8.426, 5.952], [1.079, 8.038, 11.873], [1.853, 0.997, 5.857], [1.847, 9.407, 15.216], [8.794, 8.049, 13.064], [3.456, 0.392, 11.285], [9.165, 1.582, 10.557], [9.037, 0.901, 11.996], [9.912, 2.078, 5.97], [6.963, 6.157, 5.914], [1.391, 5.679, 12.582], [1.079, 4.805, 9.255], [3.625, 4.202, 6.016], [1.872, 6.428, 7.415], [5.095, 8.763, 14.573], [7.74, 8.297, 9.365], [3.931, 9.678, 10.317], [6.122, 4.207, 9.576], [7.538, 0.473, 12.446], [3.558, 1.579, 7.784], [3.666, 2.724, 5.326], [4.528, 0.624, 12.474], [5.181, 9.826, 9.291], [1.664, 9.011, 16.753], [4.324, 0.111, 5.71], [2.386, 6.914, 5.931], [5.187, 4.408, 6.383], [7.48, 7.823, 7.817], [7.846, 7.134, 12.184], [4.714, 9.126, 6.255], [2.556, 3.998, 7.239], [9.98, 10.113, 11.979], [5.281, 4.302, 12.337], [7.746, 5.652, 14.632], [7.186, 3.027, 9.84], [6.7, 4.818, 6.76], [1.29, 4.928, 7.651], [6.277, 7.545, 12.369], [8.852, 9.484, 9.28], [6.187, 6.153, 23.461], [0.937, 8.907, 21.701], [2.918, 2.0, 16.2], [0.929, 6.179, 21.509], [9.695, 9.911, 19.796], [9.62, 1.929, 13.116], [9.21, 5.841, 15.358], [4.441, 8.909, 21.689], [4.44, 0.934, 21.504], [6.188, 0.903, 23.457], [5.991, 1.125, 14.992], [2.685, 6.154, 23.455], [9.69, 10.027, 21.998], [7.935, 2.19, 23.094], [4.554, 8.637, 17.415], [7.936, 7.439, 23.091], [0.788, 9.252, 18.464], [3.188, 2.423, 19.558], [9.622, 5.257, 19.915], [4.437, 2.192, 23.088], [4.436, 3.658, 21.698], [4.542, 0.734, 19.348], [7.955, 3.761, 18.348], [9.687, 8.592, 23.526], [6.991, 7.013, 15.169], [8.053, 2.225, 19.671], [6.185, 8.594, 23.513], [4.505, 4.017, 19.044], [4.437, 7.444, 23.082], [1.436, 1.528, 17.522], [6.185, 3.344, 23.522], [5.765, 2.358, 19.357], [0.933, 3.655, 21.698], [9.684, 6.15, 23.461], [7.943, 8.904, 21.701], [5.841, 7.286, 16.93], [9.682, 4.774, 21.991], [9.684, 3.342, 23.519], [2.781, 4.918, 19.81], [9.981, 2.421, 19.744], [7.761, 5.568, 19.215], [2.684, 4.775, 21.991], [9.798, 3.055, 15.727], [2.69, 8.593, 23.512], [5.052, 10.03, 16.039], [9.69, 0.901, 23.47], [1.349, 1.729, 19.514], [5.62, 5.356, 17.598], [2.684, 3.343, 23.518], [2.69, 10.026, 21.987], [7.942, 0.928, 21.513], [4.438, 6.179, 21.506], [1.61, 2.183, 14.609], [0.935, 2.19, 23.09], [2.691, 0.902, 23.455], [1.154, 3.252, 11.795], [2.408, 10.383, 19.652], [6.176, 10.077, 19.793], [2.257, 3.791, 13.425], [6.187, 4.775, 21.992], [7.933, 3.65, 21.698], [0.934, 7.441, 23.09], [7.328, 7.373, 18.485], [3.901, 3.627, 17.15], [7.934, 6.178, 21.509], [1.018, 5.726, 19.37], [5.34, 5.283, 13.631], [1.307, 7.57, 19.114], [0.932, 0.932, 21.509], [7.975, 0.942, 18.214], [6.194, 10.027, 21.987], [7.965, 9.438, 18.607], [4.378, 0.987, 17.35], [3.744, 3.937, 12.134], [7.945, 5.651, 13.004], [4.414, 6.37, 15.589], [7.612, 2.347, 16.345], [3.872, 3.337, 14.779], [10.303, 1.471, 14.702], [8.798, 0.674, 15.37], [1.541, 4.866, 14.998], [3.534, 7.172, 12.636], [9.546, 8.836, 17.492], [4.899, 4.663, 15.691], [2.061, 0.003, 11.987], [6.912, 4.406, 15.348], [0.071, 4.716, 15.934], [1.852, 7.997, 14.366], [6.055, 1.257, 13.152], [8.856, 8.85, 15.161], [6.126, 4.882, 19.993], [0.592, 4.683, 11.005], [0.602, 4.99, 17.612], [3.095, 10.503, 15.277], [5.054, 7.219, 13.627]]}, "notes_on_the_results": {"known_limit": "Where our DFT code holds a lanthanide's 4f shell in the core, it uses pslibrary's PAW files with an added f projector. That projector was set by agreement with VASP, so a repeat in VASP isn't wholly independent. "}, "run_times": ["melt and quench of 2 cells with the learned potential PET-MAD, 64 runs (167 atoms): 2,218 to 6,392 s each on 4 vCPUs (AMD EPYC, Intel Xeon).", "r²SCAN relaxation in our DFT code, 128 runs (167 atoms): 130 to 1,013 s each on 16 vCPUs (AMD EPYC, Intel Xeon).", "HSE06 single point in our DFT code, 4 runs (167 atoms): 500 to 757 s each on 16 vCPUs (AMD EPYC)."]}